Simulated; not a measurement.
{"formula": "Cu2NiSbS4", "space_group": "I-42m", "property": "Mössbauer parameters", "of": {"nucleus": "121Sb"}, "method": {"name": "r²SCAN", "program": "dft", "known_error": "In our tests its isomer shifts missed 16 measured ones by 0.5 mm/s on average, and its quadrupole couplings missed 83 measured ones of various elements, three of them Sb's, by 10% in the median."}, "notes": ["The parameters are for atoms at rest. Velocities are for the γ ray of 37.13 keV. The coupling is eQVzz, for the ground level's tabulated quadrupole moment Q of −543 mb (Stone, IAEA, INDC(NDS)-0833, 2021).", "The hyperfine field rests on the calculated magnetic order, leaves out its orbital and dipolar parts, and isn't given as a value. At Sb in Pd₂MnSb it was 15% too large (Phys. Rev. C 13, OSTI 7362589).", "The isomer shift is against InSb, from the density at the nucleus by a straight line that is fitted to the measured shifts of 16 sites. In our tests that line put InSb itself at +0.47 mm/s, and not at zero. How well it ranks similar crystals hasn't been tested.", "Spin–orbit coupling is left out, which can move the gradients at and beside Sb. In our tests it moved some heavy elements' by next to nothing, and Bi's in Bi₂Se₃ by over half.", "The gradients are those of the magnetic state, whose order, uneven filling of the orbitals or slight distortion can give a site a gradient or an asymmetry that the structure's symmetry forbids.", "The remaining notes are on the crystal's structure and ground state.", "Without a U, r²SCAN can turn an insulating sulfide or selenide with moments into a metal, as r²SCAN did GaV₄S₈ in our tests, though most such metals had no gap in HSE06 either.", "r²SCAN can give a metal moments that are too large, or that the real one lacks, and can choose the wrong order."], "structure": {"cell": {"a": 5.461, "c": 10.321}, "sites": [["Cu", "4d", 0, 0.5, 0.25], ["Ni", "2a", 0, 0, 0], ["Sb", "2b", 0, 0, 0.5], ["S", "8i", 0.2289, 0.2289, 0.1302]], "relaxed_in": "r²SCAN", "starting_structure": "a calculated one from the Alexandria database"}, "values": {"sites": {"Sb": {"isomer_shift_mm_per_s": -3.34, "quadrupole_coupling_mm_per_s": 0.87, "Vzz_1e21_V_per_m2": -1.98, "asymmetry": 0.12, "Vzz_axis": "along c", "contact_hyperfine_field_T": null}}}, "ground_state": {"method": "r²SCAN", "program": "dft", "energy_above_hull_meV_per_atom": 95, "magnetic_order": "antiferromagnetic"}, "notes_on_the_results": {"notes": ["At Sb the calculation gives a contact hyperfine field of size 21.9 T.", "By Löwdin's projections, Sb's valence shell holds 1.67 s and 2.45 p electrons, of which the p orbital along the axis of Vzz holds 0.84 electrons, and the two across it 0.81 each on average. These counts move charge from anions to cations, so they compare only between sites with like neighbours, and to about 0.03 electron. In our tests an imbalance of under 0.2 electron followed the gradient poorly. In a few test crystals an s electron was worth about −19 mm/s of shift, and a p electron +1."]}, "run_times": {"this_property": ["r²SCAN single point with electric field gradients, 2 runs (16 atoms, spin-polarised): 66 s (300 k-points) and 2.6 min (576 k-points) on 16 vCPUs (Intel Xeon).", "r²SCAN single point (16 atoms, 300 k-points, spin-polarised): 82 s on 16 vCPUs (Intel Xeon).", "Together these used 81 vCPU-minutes."]}}